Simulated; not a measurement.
{"formula": "VOF3", "space_group": "Pc", "property": "one free layer's structure and bands, and the energy to peel it off the crystal", "method": {"name": "r²SCAN+rVV10, with HSE06 for the gap that is marked so", "program": "dft", "known_error": "In our tests its exfoliation energies lay within the wide scatter of measurements for three crystals and 35% under the one measurement for a fourth, the gaps of 11 monolayers were on average a fifth narrower than tunnelling spectra give on a substrate (which itself narrows them), and the ionisation energies of three dichalcogenides were within 0.15 eV of the usual values on a substrate, so that with the narrow gaps their affinities came out 0.4 to 0.6 eV too large, while wide-gap BN's ionisation energy was 1.5 eV too small. Those tests were all without HSE06."}, "notes": ["X lies along the layer's a, and Y along its b.", "The layer is polar, so its ionisation energies and affinities are for its lower face and then its upper one, by the heights in its structure.", "The layer's values leave out spin–orbit coupling.", "The shortest contact between the crystal's layers is O–F.", "The layer was relaxed with about 14 Å of vacuum between its images, keeping its symmetry, and wasn't tested for distortions or unstable vibrations. Its cell is converged to about 0.3% by its stress, with any steps made between relaxations in fixed cells.", "The space group and the ground state are the bulk crystal's, as are the sizes of the errors in the later notes, though their warnings about the method hold for the layer too.", "The remaining notes are on the crystal's structure and ground state.", "In our tests on thirteen oxides of pentavalent V, the gap in r²SCAN was from 13% narrower than the measured one to 30% wider, and more often wider."], "caution": "Some of these results are doubtful; see the notes after them.", "structure": {"free_layer": {"layer_group_in_its_standard_setting": "pb11", "cell": {"a": 4.942, "b": 5.419, "gamma": 90.0}, "columns": ["element", "x", "y", "height_Å"], "atoms": [["V", 0.231, 0.5324, -0.058], ["V", 0.769, 0.0324, -0.058], ["O", 0.0594, 0.7702, -0.519], ["O", 0.9406, 0.2702, -0.519], ["F", 0.3701, 0.424, -1.537], ["F", 0.6299, 0.924, -1.537], ["F", 0.4632, 0.1659, 0.528], ["F", 0.5368, 0.6659, 0.528], ["F", 0.1151, 0.4711, 1.537], ["F", 0.8849, 0.971, 1.537]], "relaxed_in": "r²SCAN+rVV10"}, "bulk_crystal": {"cell": {"a": 5.152, "b": 5.005, "c": 5.406, "beta": 118.71}, "sites": [["V", "2a", 0, 0.2326, 0], ["O", "2a", 0.0885, 0.0578, 0.2786], ["F", "2a", 0.336, 0.3586, 0.0507], ["F", "2a", 0.6408, 0.1324, 0.772], ["F", "2a", 0.8856, 0.4604, 0.5811]], "relaxed_in": "r²SCAN+rVV10", "starting_structure": "a calculated one from the Materials Project"}}, "values": {"exfoliation_energy_meV_per_Å2": 16.2, "exfoliation_energy_meV_per_atom": 44, "layer_band_gap_eV": 3.68, "layer_gap_is_direct": null, "layer_least_direct_gap_eV": 3.69, "layer_least_direct_gap_at": "a point 0.7 of the way from Γ to X", "layer_band_gap_hse06_eV": 4.99, "layer_ionisation_energy_eV": [10.46, 10.63], "layer_electron_affinity_eV": [6.78, 6.95], "layer_step_in_vacuum_level_eV": 0.16, "layer_magnetic_order": "none", "layer_thickness_between_outermost_nuclei_Å": 3.07, "layer_strain_when_freed_percent": {"least": -1.2, "greatest": 0.2}, "layer_spacing_in_the_crystal_Å": 4.52, "shortest_contact_between_layers_Å": 2.84}, "ground_state": {"method": "r²SCAN+rVV10", "program": "dft", "energy_above_hull_meV_per_atom": 18, "magnetic_order": "none"}, "notes_on_the_results": {"notes": ["The layer's gap comes out indirect, with its valence top at Γ and its conduction bottom at a point 0.7 of the way from Γ to X, but by under 0.1 eV, too little for the method to settle.", "In HSE06, by the DFT code, at the same positions and without spin–orbit coupling or a dipole correction, the layer's gap is 4.99 eV, direct or nearly so. The crystal's gap in HSE06 is 4.80 eV.", "The remaining notes are on the crystal's structure and ground state.", "The crystal lies 18 meV per atom above another structure of this formula, one from our own calculations in space group P2_1/c."]}, "run_times": {"this_property": ["r²SCAN+rVV10 single point, 5 runs (10 atoms): from 11 s (150 k-points) to 20 s (25 k-points, cell with vacuum) on 4 vCPUs, summing to 73 s.", "r²SCAN+rVV10 relaxation in a fixed cell, 4 runs (10 atoms, 25 k-points, cell with vacuum): from 8 s to 17 s (both of those: 6 steps) on 16 vCPUs (AMD EPYC), summing to 43 s.", "r²SCAN+rVV10 single point with band energies, 2 runs (10 atoms, 25 k-points, cell with vacuum): 12 s (bands at 56 k-points) and 12 s (bands at 41 k-points) on 16 vCPUs (AMD EPYC).", "HSE06 single point with band energies (10 atoms, 12 k-points, bands at 3 k-points, cell with vacuum): 17 s on 16 vCPUs (AMD EPYC).", "HSE06 single point (10 atoms, 48 k-points): 10 s on 16 vCPUs (AMD EPYC).", "Together these used 30 vCPU-minutes."]}}